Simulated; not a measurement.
{"formula": "Cu2Cd3P10", "space_group": "R3m", "property": "Bader charges", "method": {"name": "r²SCAN, with Bader's analysis of the density", "program": "our DFT code", "known_error": "In our tests on over 100 crystals, our DFT code's and VASP's mean charges of an element differed by 0.01 e in the median, and by about 0.3 e at most, in perchlorates, where our DFT code's match a calculation with all the electrons."}, "notes": ["Sites are numbered by element in the order of the structure's list, and are given only where an element's atoms differ by 0.05 e or more.", "A Bader charge is not an oxidation state: in a salt it's usually smaller, and in an alloy it also counts how the atoms share the space.", "Our own script averages the atoms' charges, and gives any maximum of the density on a bond between two like atoms of a non-metal or metalloid to those atoms.", "The remaining notes are on the crystal's structure and ground state.", "The gap in r²SCAN is typically 20 to 30% too narrow, by our tests."], "structure": {"cell": {"a": 7.436, "c": 18.166}, "sites": [["Cu", "3a", 0, 0, 0], ["Cu", "3a", 0, 0, 0.3834], ["Cd", "9b", 0.1265, 0.8735, 0.8541], ["P", "3a", 0, 0, 0.5119], ["P", "9b", 0.1663, 0.8337, 0.7111], ["P", "9b", 0.1713, 0.8287, 0.342], ["P", "9b", 0.1744, 0.8256, 0.2215]], "relaxed_in": "r²SCAN", "starting_structure": "a calculated one from the Materials Project"}, "values": {"mean_charges_e": {"Cu": 0.28, "Cd": 0.45, "P": -0.19}, "charges_of_unlike_sites_e": {"Cu1": 0.23, "Cu2": 0.32, "P1": -0.1, "P2": -0.23, "P3": -0.11, "P4": -0.26}, "mean_basin_volumes_Å3": {"Cu": 15.4, "Cd": 19.8, "P": 20.0}}, "ground_state": {"method": "r²SCAN", "program": "our DFT code", "energy_above_hull_meV_per_atom": 1, "magnetic_order": "none"}, "run_times": {"this_property": ["Our DFT code, r²SCAN single point with Bader charges (15 atoms, 5×5×5 k-mesh): 34 s on 4 vCPUs (Intel Xeon)."]}}